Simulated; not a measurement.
{"formula": "Cu4Au4Sn", "space_group": "I4/m", "property": "Mössbauer parameters", "of": {"nucleus": "119Sn"}, "method": {"name": "r²SCAN", "program": "dft", "known_error": "In our tests its isomer shifts missed 27 measured ones by 0.12 mm/s on average, and its splittings were typically a quarter off, and too large for tin(II)."}, "notes": ["The parameters are for atoms at rest. Velocities are for the γ ray of 23.87 keV. The splitting has the sign of eQVzz, for the excited level's tabulated quadrupole moment Q of −132 mb (Stone, IAEA, INDC(NDS)-0833, 2021).", "The isomer shift is against CaSnO₃ or SnO₂, from the density at the nucleus by a straight line that is fitted to the measured shifts of 27 sites. How well it ranks similar crystals hasn't been tested.", "Spin–orbit coupling is left out, which can move the gradients at and beside Au and Sn. In our tests it moved some heavy elements' by next to nothing, and Bi's in Bi₂Se₃ by over half."], "values": {"sites": {"Sn": {"isomer_shift_mm_per_s": 2.33, "quadrupole_splitting_mm_per_s": 0.12, "Vzz_1e21_V_per_m2": -1.45, "asymmetry": 0, "Vzz_axis": "along c"}}}, "structure": {"cell": {"a": 8.054, "c": 4.382}, "sites": [["Cu", "8h", 0.0424, 0.36, 0], ["Au", "8h", 0.2863, 0.636, 0], ["Sn", "2a", 0, 0, 0]], "relaxed_in": "r²SCAN", "starting_structure": "a calculated one from the Alexandria database"}, "ground_state": {"method": "r²SCAN", "program": "dft", "energy_above_hull_meV_per_atom": 86, "magnetic_order": "none"}, "notes_on_the_results": {"notes": ["At Sn, a coarser mesh of k-points changes the quadrupole splitting by 0.01 mm/s.", "By Löwdin's projections, Sn's valence shell holds 1.73 s and 2.97 p electrons, of which the p orbital along the axis of Vzz holds 1.00 electrons, and the two across it 0.98 each on average. These counts move charge from anions to cations, so they compare only between sites with like neighbours, and to about 0.03 electron. In our tests an imbalance of under 0.2 electron followed the gradient poorly. In a few test crystals an s electron was worth about +3.6 mm/s of shift, and a p electron −0.4."]}, "run_times": {"this_property": ["r²SCAN single point with electric field gradients, 2 runs (9 atoms): 9 s (1,296 k-points) and 39 s (2,880 k-points) on 16 vCPUs.", "r²SCAN single point (9 atoms, 648 k-points): 68 s on 4 vCPUs (Intel Xeon).", "Together these used 17 vCPU-minutes."]}}